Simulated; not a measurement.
{"formula": "La2W2O9", "space_group": "P-1", "property": "Seebeck coefficient against doping and temperature", "of": {"carriers": "holes"}, "method": {"name": "Boltzmann equation at a constant relaxation time, on HSE06's bands with spin–orbit coupling, as our own script fitted them to its levels and r²SCAN's", "program": "The DFT code and BoltzTraP2 26.3.1"}, "notes": ["BoltzTraP2 interpolated the bands from 109 k-points that symmetry leaves distinct, and misses further points near the edges by about 1 meV.", "Each mass is that of one parabolic band with as many holes and the same conductivity or Seebeck coefficient.", "While one sign of carrier conducts, the coefficient depends on how the relaxation time changes with energy, and not on its length. The second set of values has scattering in proportion to the density of states, which in doped crystals missed measurements by more, nearly always falling short, and sometimes had the wrong sign.", "The highest power factor is sought among the dopings of 10¹⁷ to 10²¹ per cm³ that give the coefficient the carriers' own sign, and leave the Fermi level within 0.5 eV of the gap.", "Doping only moves the Fermi level in the static crystal's bands, which is crude at 10²¹ per cm³. Phonon drag and polarons are left out, and whether the crystal can be so doped or so heated isn't calculated.", "The remaining notes are on the crystal's structure and ground state.", "In a wide-gap oxide of Ti, V, Nb, Ta, Mo or W, the gap in r²SCAN is typically 0 to 15% below the measured edge of absorption, by our tests."], "caution": "Some of these results are doubtful; see the notes after them.", "values": {"net_doping_per_cm3": [1e+18, 1e+19, 1e+20, 1e+21], "seebeck_coefficient_microvolt_per_K": {"300 K": [658, 460, 264, 80], "600 K": [720, 522, 324, 128], "900 K": [760, 561, 363, 167]}, "seebeck_coefficient_with_scattering_by_density_of_states_microvolt_per_K": {"300 K": [607, 409, 217, 50], "600 K": [683, 484, 287, 92], "900 K": [724, 526, 328, 130]}, "seebeck_coefficient_by_axis_microvolt_per_K": {"best conducting": {"300 K": [657, 459, 263, 79], "600 K": [718, 520, 322, 125], "900 K": [754, 556, 358, 160]}, "second": {"300 K": [667, 469, 273, 84], "600 K": [723, 525, 326, 126], "900 K": [763, 564, 366, 170]}, "third": {"300 K": [616, 417, 222, 81], "600 K": [737, 539, 344, 181], "900 K": [816, 618, 421, 238]}}, "conductivity_over_relaxation_time_1e18_per_ohm_m_s": {"300 K": [0.008, 0.08, 0.78, 6.0], "600 K": [0.0053, 0.053, 0.52, 4.1], "900 K": [0.0035, 0.035, 0.35, 2.9]}, "conductivity_over_relaxation_time_by_axis_1e18_per_ohm_m_s": {"best conducting": {"300 K": [0.017, 0.16, 1.6, 12], "600 K": [0.011, 0.11, 1.1, 8.4], "900 K": [0.0071, 0.071, 0.7, 5.8]}, "second": {"300 K": [0.0063, 0.063, 0.62, 5.2], "600 K": [0.0044, 0.044, 0.43, 3.5], "900 K": [0.003, 0.03, 0.29, 2.5]}, "third": {"300 K": [0.0012, 0.012, 0.11, 0.54], "600 K": [0.00066, 0.0066, 0.064, 0.52], "900 K": [0.00053, 0.0053, 0.053, 0.49]}}, "fermi_level_below_the_valence_band_top_eV": {"300 K": [-0.14, -0.08, -0.02, 0.07], "600 K": [-0.34, -0.22, -0.1, 0.04], "900 K": [-0.56, -0.38, -0.2, -0.01]}, "conductivity_mass_in_electron_masses": {"300 K": [3.5, 3.5, 3.6, 4.7], "600 K": [5.3, 5.3, 5.5, 6.8], "900 K": [8.0, 8.0, 8.1, 9.6]}, "seebeck_mass_in_electron_masses": {"300 K": [3.6, 3.6, 3.5, 2.8], "600 K": [2.9, 2.9, 2.9, 2.4], "900 K": [2.6, 2.6, 2.6, 2.4]}, "highest_power_factor_over_relaxation_time_1e10_W_per_m_K2_s": {"300 K": 6.6, "600 K": 8.1, "900 K": 8.4}, "doping_at_that_power_factor_per_cm3": {"300 K": 3e+20, "600 K": 5e+20, "900 K": 7e+20}, "seebeck_coefficient_at_that_power_factor_microvolt_per_K": {"300 K": 176, "600 K": 192, "900 K": 196}, "gap_of_these_bands_eV": 4.49}, "structure": {"cell": {"a": 7.048, "b": 7.292, "c": 7.304, "alpha": 70.42, "beta": 83.41, "gamma": 84.98}, "sites": [["La", "2i", 0.124, 0.4123, 0.2708], ["La", "2i", 0.3427, 0.8486, 0.742], ["W", "2i", 0.2219, 0.9385, 0.2711], ["W", "2i", 0.3435, 0.3543, 0.7971], ["O", "2i", 0.0091, 0.0955, 0.2288], ["O", "2i", 0.1581, 0.7459, 0.4909], ["O", "2i", 0.1545, 0.354, 0.65], ["O", "2i", 0.1818, 0.5282, 0.9038], ["O", "2i", 0.2275, 0.8181, 0.0887], ["O", "2i", 0.3127, 0.0899, 0.4166], ["O", "2i", 0.3564, 0.1973, 0.0544], ["O", "2i", 0.4786, 0.4649, 0.292], ["O", "2i", 0.4873, 0.1542, 0.7233]], "relaxed_in": "r²SCAN", "starting_structure": "a measured one from the Crystallography Open Database"}, "ground_state": {"method": "r²SCAN", "program": "dft", "energy_above_hull_meV_per_atom": 0, "magnetic_order": "none"}, "notes_on_the_results": {"notes": ["The bands are r²SCAN's, corrected by a fit to HSE06's own levels at 37 k-points. Near the edges the fit misses a point that is left out of it by about 4 meV, on average.", "The bands have a gap of 4.49 eV, against a gap of 3.45 eV in r²SCAN with spin–orbit coupling. HSE06 places f bands only roughly, so these results would be unreliable if the narrow f bands of La lay near a band edge, which this calculation doesn't tell.", "Within 0.3 eV of their top, the valence bands have maxima at the zone-boundary point k = (0, 0.5, 0) (one valley), at the zone-boundary point k = (0, 0.5, 0) (one valley, 0.20 eV lower) and at a point near k = (0.23, 0.13, −0.42) (2 valleys, 0.24 eV lower). Here k is in the reciprocal axes of the conventional cell. Valleys with a barrier of under 15 meV between them count as one.", "The values without an axis are for grains of all orientations side by side. In so low a symmetry the axes are the conductivity's principal ones, which are found anew at each doping and temperature. It can conduct under 5% as well along the third as it does at best, so the coefficient there is of little use."], "on_the_method": {"known_error": "In our only tests with gaps over 1 eV in r²SCAN, on three oxides and TiCoSb, whose gaps reach 2.2 eV, it fell short of all 14 measured coefficients, typically by a third."}}, "run_times": {"this_property": ["r²SCAN+SOC single point with band energies, 4 runs (26 atoms, 36 k-points): from 53 s (bands at 7 k-points) to 63 s (bands at 61 k-points) on 16 vCPUs (AMD EPYC), summing to 3.9 min.", "Gaussian-process model of a hybrid's correction to the bands, 3 runs: 1 to 2 s each on 4 vCPUs (AMD EPYC), summing to 5 s.", "HSE06+SOC single point with band energies, 4 runs (26 atoms, 12 k-points, light settings): from 92 s (bands at 6 k-points) to 2.1 min (bands at 9 k-points) on 32 vCPUs (AMD EPYC), summing to 7.3 min.", "BoltzTraP2, band interpolation and Boltzmann transport (26 atoms, 21 bands, 109 irreducible k-points): 6 s on 4 vCPUs (AMD EPYC).", "BoltzTraP2, band interpolation and search for valleys (26 atoms, 21 bands, 109 irreducible k-points): 2 s on 4 vCPUs (AMD EPYC).", "Together these used 5.0 vCPU-hours."]}}